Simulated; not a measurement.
{"formula": "FeGa2Se3S", "space_group": "P1", "property": "relaxed structure and formation energy", "method": {"name": "r²SCAN", "program": "dft", "known_error": "On compounds other than oxides and halides in our tests, it missed measured formation enthalpies by 0.06 eV per atom and volumes by 1.6% on average. Its competing phases and elements may have used any of our builds. Put on one zero, their energies agreed within 0.13 meV per atom in nine of ten, but about one magnetic run in fifty ended in another state."}, "notes": ["A learned potential took the relaxation's first steps, and DFT finished it. No distortion of lower symmetry was looked for, except any that an order of spins or orbitals brings, so the crystal may be unstable against one.", "The hull is built from a list of measured and predicted phases of these elements, in the same method. Most of those were relaxed by a learned potential and then loosely by DFT, which in a few left the potential's cell as it was.", "In our tests the cohesive energies of 22 transition metals missed by 0.4 eV per atom on average, and a compound carries its elements' errors in proportion.", "A label such as Ga1 counts that element's sites, in the structure's order.", "Our list of phases has no other structure of this formula, so none was compared.", "Its gap is called direct or indirect in the zone of the magnetic cell, which is twice as large as the crystal's primitive cell and folds its bands.", "r²SCAN can choose the wrong magnetic order, or give one to a crystal that really has none."], "caution": "Some of these results are doubtful; see the notes after them.", "structure": {"cell": {"a": 5.538, "b": 5.618, "c": 6.6, "alpha": 64.73, "beta": 65.36, "gamma": 89.3}, "sites": [["Fe", "1a", 0, 0, 0], ["Ga", "1a", 0.2419, 0.757, 0.5115], ["Ga", "1a", 0.4837, 0.5083, 0.0074], ["Se", "1a", 0.0977, 0.1363, 0.2717], ["Se", "1a", 0.6162, 0.61, 0.2717], ["Se", "1a", 0.8612, 0.3838, 0.7437], ["S", "1a", 0.3631, 0.8702, 0.7578]], "relaxed_in": "r²SCAN", "before_relaxation": {"source": "a calculated one from the Open Quantum Materials Database", "space_group": "P1", "cell": {"a": 5.569, "b": 5.599, "c": 6.643, "alpha": 65.08, "beta": 65.46, "gamma": 89.22}, "sites": [["Fe", "1a", 0, 0, 0], ["Ga", "1a", 0.2448, 0.758, 0.5108], ["Ga", "1a", 0.487, 0.5105, 0.0035], ["Se", "1a", 0.0966, 0.1359, 0.2666], ["Se", "1a", 0.6266, 0.6142, 0.268], ["Se", "1a", 0.8663, 0.3779, 0.7405], ["S", "1a", 0.3618, 0.8781, 0.7579]]}}, "values": {"formation_energy_eV_per_atom": -0.64, "energy_above_hull_meV_per_atom": 20, "cohesive_energy_eV_per_atom": 3.62, "band_gap_eV": 0.62, "gap_is_direct": false, "least_direct_gap_eV": 0.84, "density_g_per_cm3": 4.66, "volume_Å3_per_atom": 23.62, "magnetic_order": "antiferromagnetic", "kind_of_order_is_decided_in_this_method": true, "net_moment_μB_per_formula_unit": 0.0, "dimensions_of_bonding": 3, "is_polar": true, "nearest_neighbours_Å": {"Ga–S": 2.3, "Fe–S": 2.33, "Ga–Se": 2.41}, "neighbours": {"Fe": "1 S at 2.33 Å and 3 Se (1 at 2.46 and 2 at 2.47 Å) [FeSSe₃ tetrahedron, angles 106 to 113°]", "Ga1 and Ga2": "1 S at 2.30 to 2.31 Å and 3 Se at 2.41 to 2.42 Å [GaSSe₃ tetrahedron, angles 105 to 116°]", "Se1, Se2 and Se3": "2 Ga at 2.41 to 2.42 Å and 1 Fe at 2.46 to 2.47 Å", "S": "2 Ga at 2.30 and 2.31 Å and 1 Fe at 2.33 Å"}, "shortest_distances_of_other_pairs_Å": {"Ga–Ga": 3.76, "Fe–Ga": 3.76}, "lowest_mixture_of_other_formulas": [{"formula": "Ga2Se3", "space_group": "Cc", "share_of_atoms": 0.714, "formation_energy_eV_per_atom": -0.704, "structure_is_from": "the Materials Project"}, {"formula": "FeS", "space_group": "P4/nmm", "share_of_atoms": 0.286, "formation_energy_eV_per_atom": -0.55, "structure_is_from": "the Materials Project"}], "energy_above_that_mixture_meV_per_atom": 20}, "notes_on_the_results": {"notes": ["Through its 3 Se and 1 S, Fe shares corners with 8 Ga. Through its 3 Se and 1 S, each Ga shares corners with 4 Fe and 4 Ga (Ga–S/Se–Ga 107 to 109°).", "The formation energy is relative to ferromagnetic bcc Fe, α-Ga, trigonal Se and orthorhombic S₈.", "Without a U, the gap in r²SCAN of a compound with moments on an open d shell can be several times too narrow."]}, "run_times": {"relaxation_and_ground_state": ["The learned potential PET-OMat, first guess at the structure, which DFT may not use (7 atoms): 11 s on 4 vCPUs (AMD EPYC).", "r²SCAN single point, 2 runs (7 atoms): 18 s (150 k-points, light settings) and 28 s (64 k-points, spin-polarised) on 4 vCPUs (AMD EPYC).", "r²SCAN single point, 17 runs (spin-polarised): from 13 s (7 atoms, 150 k-points, light settings) to 40 s (14 atoms, 140 k-points) on 16 vCPUs (AMD EPYC), summing to 5.5 min.", "r²SCAN relaxation (7 atoms, 150 k-points, spin-polarised, 6 steps): 32 s on 16 vCPUs (AMD EPYC).", "r²SCAN single point with band energies, 2 runs (14 atoms, 140 k-points, spin-polarised): 40 s (bands at 30 k-points) and 2.2 min (bands at 236 k-points) on 16 vCPUs (AMD EPYC).", "Together these used 2.5 vCPU-hours."]}}